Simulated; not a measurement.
{"formula": "CaLaSn2", "space_group": "Amm2", "property": "optical response and colour of a metal", "method": {"name": "r²SCAN", "program": "dft", "known_error": "In our tests on 21 metals, its reflectance near 633 nm missed the measured one by 4 percentage points in the median, but by 19 to 28 in copper, TiN and AuAl₂, and in an earlier test by 38 in VN."}, "notes": ["The spectrum is that of independent particles, without local fields or spin–orbit coupling. The free electrons' damping isn't calculated, but taken as 0.1 eV. The transitions between bands are smeared by 0.1 eV, and their lifetimes, which would smooth peaks and dips, are left out.", "A reflectance is a flat surface's at normal incidence, and the colour is that of its mirror reflection in daylight. They and ε are means over polarisations. The film is free-standing and has that mean ε, and the sunlight is AM1.5G. The sphere is far smaller than the wavelength, and a value for a range is a mean over photon energy.", "r²SCAN misplaces the f levels of La, so the transitions from or to them are unreliable.", "The lowest plasmon is taken as the first energy at which ε₁ rises through zero with an ε₂ under 2, or under 5 if that zero is sharp. The strongest peak of energy loss can lie far higher. Over 8 eV ε₁ often grazes zero, so the plasmon can be many eV wide, and another zero could have counted. Its energy hasn't been tested against measurement."], "values": {"unscreened_plasma_energy_of_free_electrons_eV": 2.48, "least_unscreened_plasma_energy_over_polarisations_eV": 1.53, "polarisation_of_plasmon_and_onset": "along a", "lowest_plasmon_eV": 12.41, "interband_onset_eV": null, "reflectance_percent": {"450 nm": 49, "550 nm": 42, "633 nm": 44, "650 nm": 44}, "permittivity_at_633_nm": {"ε1": 6.7, "ε2": 16}, "interband_ε2": {"0.5 eV": 23, "0.75 eV": 25, "1 eV": 28, "1.25 eV": 9.3, "1.5 eV": 10, "2 eV": 15, "3 eV": 17, "5 eV": 8.0}, "colour_CIELAB": {"L*": 72, "a*": 3, "b*": -6, "C*": 7}, "sunlight_absorbed_by_an_opaque_piece_percent": 54, "daylight_through_a_10_nm_film_percent": 31, "width_of_hyperbolic_range_eV": 0.0, "absorption_of_a_small_sphere_in_water_um2_per_um3": {"400 to 700 nm": 12, "700 to 1350 nm": 6.9}, "mean_interband_ε2_from_800_to_2500_nm": 19}, "structure": {"cell": {"a": 4.389, "b": 4.831, "c": 11.79}, "sites": [["Ca", "2a", 0, 0, 0], ["La", "2b", 0.5, 0, 0.2705], ["Sn", "2a", 0, 0, 0.7196], ["Sn", "2b", 0.5, 0, 0.5488]], "relaxed_in": "r²SCAN", "starting_structure": "a calculated one from the Alexandria database"}, "ground_state": {"method": "r²SCAN", "program": "dft", "energy_above_hull_meV_per_atom": 32, "magnetic_order": "none"}, "notes_on_the_results": {"notes": ["The free electrons' plasma energy is 2.48 eV (3.5 along a, 1.5 along b and 2.0 along c). The plasmon is given for light polarised along a, where the crystal conducts best. That polarisation's ε₁ first rises through zero at 1.27 eV, but with an ε₂ of 9.4 that is too damped to count as a plasmon. The lowest zero that is sharp, or has little loss, is the plasmon at 12.41 eV.", "Up to 8 eV, the mean ε₂ of the transitions between bands has local peaks of 31 at 0.9 eV and 17 at 2.6 eV. For light polarised along a, the ε₂ of the transitions between bands is already over 1 at 0.3 eV, the lowest energy that is looked at, so no onset is given. A clear window, in which it stays under 1 just above the plasmon, is looked for only where the plasmon lies under 5 eV.", "At 633 nm, by axis, ε is 3.2 + 21i along a, 8.1 + 8.6i along b and 8.6 + 17i along c. Depending on the polarisation, it reflects 52% along a, 34% along b and 46% along c, a contrast of 18 points.", "Between 0.5 and 5 eV, a small sphere of it in water absorbs with its most prominent peak at 1.24 eV, where its cross-section for each volume is 12 μm² per μm³ and ε is −0.41 + 8.9i for the polarisation that absorbs most. By 5 eV that cross-section has risen further, to 66. The sphere's plasmon needs ε₁ near −3.5 and a small ε₂.", "From 0.3 eV, the lowest energy that is looked at, to 1.27 eV, ε₁ is negative for one polarisation and positive for another, and that is the widest of several such stretches. But to count as hyperbolic it has to be larger in size than ε₂ in both, and no such range is 0.05 eV wide. Within that stretch it comes nearest at 0.50 eV, where ε is −30 + 37i along a, 11 + 24i along b and 18 + 23i along c."]}, "run_times": {"this_property": ["r²SCAN single point with independent-particle optics (4 atoms, 480 k-points, 52 empty bands): 10 min on 4 vCPUs (AMD EPYC)."]}}